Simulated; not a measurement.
{"formula": "Cu2GaAlO4", "space_group": "P-3m1", "property": "surface energy and band edges", "of": {"face": "(1 0 -1 0)", "termination": "CuO2, with GaAl at 0.84 Å beneath it as cut"}, "method": {"name": "r²SCAN on a slab, with HSE06 for the band edges that are marked so", "program": "dft", "known_error": "In our tests on ten faces, ionisation energies were on average 0.4 eV off in HSE06 and 0.8 in r²SCAN, and up to 1.1 and 1.7 too low (MgO), and seven faces' affinities 0.3 and 0.4 eV off on average, and up to 0.9 and 1.2; the surface energy is untested."}, "notes": ["The band edges are the crystal's own, and leave out the face's states in the gap.", "The cut breaks 12.1 Cu–Cu (2.90 Å), 6.1 Al–O (1.93 Å) and 6.1 Ga–O (1.97 Å) bonds per nm², for the two new faces together.", "The Cu–Cu pairs were taken for bonds by their distances alone. Here those atoms are at most weakly bonded to each other, so those pairs are better read as contacts.", "The slab is bare and stoichiometric. A learned potential (PET-OMat) chose its cut and starting positions, from which r²SCAN relaxed it, with its middle held. A reconstruction may have been missed.", "The remaining notes are on the crystal's structure and ground state.", "r²SCAN binds monovalent Cu in oxides too weakly against divalent Cu and the metal, by about 0.1 eV for each Cu atom in our test against measurement. So it makes Cu₂O unstable against CuO and Cu, though the real one is stable.", "r²SCAN puts Cu's and Ag's filled d levels too high, so such a compound's gap is typically 0.8 to 1.5 eV too narrow, and can close."], "values": {"surface_energy_J_per_m2": 0.97, "ionisation_energy_eV": 5.26, "electron_affinity_eV": 3.54, "ionisation_energy_hse06_eV": 5.99, "electron_affinity_hse06_eV": 3.1, "gap_at_face_eV": 1.28, "filled_surface_states_above_valence_top_eV": 0.33, "empty_surface_states_below_conduction_bottom_eV": 0.1, "tensile_surface_stress_averaged_over_directions_N_per_m": 2.1, "outer_atoms_move_out_from_slab_middle_A": {"Cu": -0.04, "O": {"least": -0.16, "greatest": 0.12}}}, "structure": {"cell": {"a": 2.905, "c": 11.375}, "sites": [["Cu", "2d", "1/3", "2/3", 0.2534], ["Ga", "1a", 0, 0, 0], ["Al", "1b", 0, 0, 0.5], ["O", "2d", "1/3", "2/3", 0.0905], ["O", "2d", "1/3", "2/3", 0.4167]], "relaxed_in": "r²SCAN", "starting_structure": "a calculated one from the Open Quantum Materials Database", "slab": {"atoms": 56, "thickness_A": 17.6, "surface_cell": {"a": 2.9, "b": 11.38, "gamma": 90.0}}}, "ground_state": {"method": "r²SCAN", "program": "dft", "energy_above_hull_meV_per_atom": 10, "magnetic_order": "none"}, "run_times": {"this_property": ["The learned potential PET-OMat, first guess at the structure, which DFT may not use (8 atoms): 18 s on 4 vCPUs (AMD EPYC).", "The learned potential PET-OMat, screening and relaxations of candidate slabs, 3 runs (at most 128 atoms): from 46 s (1 face) to 4.7 min (14 faces) on 16 vCPUs, summing to 7.6 min.", "r²SCAN relaxation in a fixed cell, 6 runs (cell with vacuum): from 24 s (40 atoms, 12 k-points, 5 steps) to 1.7 min (128 atoms, 8 k-points, 5 steps) on 16 vCPUs (AMD EPYC), summing to 5.4 min.", "r²SCAN single point, 8 runs (cell with vacuum): from 18 s (40 atoms, 14 k-points) to 1.9 min (128 atoms, 15 k-points) on 16 vCPUs (AMD EPYC), summing to 6.7 min.", "r²SCAN single point, 4 runs: from 9 s (8 atoms, 140 k-points) to 37 s (40 atoms, 10 k-points, cell with vacuum) on 4 vCPUs (AMD EPYC), summing to 88 s.", "r²SCAN single point with band energies, 3 runs (cell with vacuum): from 41 s (56 atoms, 14 k-points, bands at 27 k-points) to 3.4 min (128 atoms, 15 k-points, bands at 22 k-points) on 16 vCPUs (AMD EPYC), summing to 5.7 min.", "r²SCAN single point with band energies, 2 runs (8 atoms, bands at 1 k-point): 6 s (98 k-points) and 7 s (128 k-points) on 4 vCPUs (AMD EPYC).", "HSE06 single point with band energies (8 atoms, 128 k-points, bands at 3 k-points): 14 s on 16 vCPUs (AMD EPYC).", "HSE06 single point, 2 runs (cell with vacuum): 6.5 min (40 atoms, 10 k-points) and 13 min (56 atoms, 6 k-points) on 16 vCPUs (AMD EPYC).", "HSE06 single point (80 atoms, 6 k-points, cell with vacuum): 30 min on 32 vCPUs (AMD EPYC).", "Together these used 28 vCPU-hours.", "These runs were for 3 cuts of its faces together."]}}